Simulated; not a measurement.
{"material": "amorphous Ni₂₉Ti₂₇Cu₂₂P₂₂", "family": "amorphous metals", "design": {"base": "Ni", "second": "Cu", "second_percent": 22, "third": "P", "third_percent": 22, "fourth": "Ti", "fourth_percent": 27}, "nominal_atomic_percent": {"Cu": 22.0, "Ni": 29.0, "P": 22.0, "Ti": 27.0}, "method": "One cell of this glass, which learned potentials quenched from the melt and DFT then relaxed. One cell's values scatter about the glass's. So fast a quench leaves more disorder than a real glass has, and the composition may really crystallise or unmix. VASP then calculated the cells in r²SCAN at one k-point, without spin. A cell counts as relaxed if no force is over 0.15 eV/Å. For the moduli, our DFT code relaxed the atoms of this cell further, to a tolerance of 0.01 eV/Å, in r²SCAN at one k-point, at VASP's volume and with spin treated as in VASP. No atom moved by more than 0.07 Å. Our DFT code then relaxed the atoms again under each of six strains, at ±1%. A cell gives no moduli if an atom then moves by over 0.15 Å. One k-point is coarse for a metal, so a finer mesh could move the moduli either way. The moduli are Voigt's averages, an upper bound. Neighbours are counted within the mean of their solid-angle shells (but within 0.4 Å of the sum of their covalent radii for a pair of B or P with B, Si, P or Ge), and their means are over the atoms. The mean bond length averages each kind of bond's median. The formation energy is from the elements' crystals and molecules, whose runs had their own cutoff and k-meshes, with no correction.", "check_against_measurements": {"summary": "Against measurements on amorphous metals, this method's mean error, and its root-mean-square error in a change, were: density 3% high and 9% (31 cases); Young's modulus 9% low and 17% (58 cases, and 2 with no value). Over amorphous materials of all sorts, they were 1% high and 2% for 50 bond lengths, and 1% high and 13% for 53 coordination numbers. No formation energy or thermal conductivity was compared. Magnetisations were compared almost only for alloys rich in Fe, Co and Ni. The spins start parallel, so a dilute alloy can keep a moment here and really be no ferromagnet, as Co₄₅Y₅₅ did, with 0.12 T. Moduli for which DFT relaxed the atoms under strain, as here, weren't compared with measurements. In those that were, a learned potential proposed how the atoms shift, which relaxes them less fully, and so gives stiffer values. So this record's method is probably further below measured moduli, on average, than that comparison shows.", "properties": {"density": {"bar": "missed, with an error in a change of 9%, against a bar of 5.5% and 80% for predicting no change", "least_change_taken_as_resolved": "10%"}, "Young's modulus": {"bar": "unchecked", "least_change_taken_as_resolved": "22%"}}}, "atoms_in_the_cell": {"Cu": 22, "Ni": 29, "P": 22, "Ti": 27}, "density_g_per_cm3": 6.507, "youngs_modulus_gpa": 105.895, "mean_coordination": 11.32, "mean_bond_length_angstrom": 2.602, "formation_energy_ev_per_atom": -0.499, "bulk_modulus_gpa": 153.59, "shear_modulus_gpa": 38.227, "failures": [], "structure_from_the_learned_potential": {"cubic_cell_side_angstrom": 10.949, "positions_angstrom": {"Cu": [[5.752, 9.337, 0.1], [9.447, 7.382, 5.123], [7.853, 3.281, 7.924], [1.875, 5.647, 2.318], [9.997, 2.213, 4.482], [7.7, 7.52, 3.149], [9.146, 1.519, 6.867], [4.561, 6.362, 6.448], [8.09, 1.108, 9.077], [5.5, 2.859, 6.86], [8.159, 9.934, 1.198], [5.981, 8.096, 7.147], [7.357, 8.873, 5.271], [9.471, 0.999, 0.302], [4.051, 8.771, 5.791], [9.211, 9.99, 9.781], [3.591, 7.861, 8.12], [6.902, 0.788, 0.242], [7.594, 2.526, 5.393], [6.898, 9.532, 8.896], [8.902, 5.253, 6.631], [8.075, 7.978, 10.428]], "Ni": [[3.146, 8.514, 3.56], [1.962, 7.711, 10.715], [6.638, 5.539, 7.523], [1.818, 4.933, 6.429], [3.04, 3.238, 1.406], [0.947, 9.517, 4.35], [1.832, 6.137, 8.599], [1.181, 8.7, 8.441], [1.948, 7.55, 6.262], [10.271, 10.339, 7.644], [4.217, 4.303, 5.163], [1.954, 3.494, 8.679], [3.538, 9.33, 1.268], [0.053, 6.517, 1.077], [10.817, 6.621, 7.275], [10.426, 1.773, 8.997], [0.014, 4.605, 3.426], [5.751, 2.645, 1.483], [5.347, 7.563, 4.23], [9.9, 8.861, 2.988], [4.238, 2.512, 3.502], [7.155, 6.542, 5.436], [5.697, 2.508, 9.665], [0.767, 7.139, 3.977], [0.567, 9.997, 10.599], [8.638, 5.786, 9.11], [3.14, 1.427, 5.468], [9.624, 3.006, 2.01], [6.2, 0.691, 7.594]], "P": [[5.412, 0.864, 2.81], [0.867, 3.102, 1.888], [10.032, 8.7, 0.711], [10.763, 4.156, 5.668], [6.689, 4.573, 9.46], [1.052, 0.813, 4.657], [1.198, 0.193, 8.673], [10.164, 4.878, 10.618], [2.01, 10.906, 1.121], [7.986, 10.375, 7.04], [7.488, 3.839, 2.01], [9.805, 6.499, 2.979], [5.352, 0.157, 9.558], [3.646, 6.507, 10.034], [0.016, 8.629, 6.34], [3.085, 3.198, 6.717], [8.046, 9.995, 3.435], [3.538, 3.011, 10.251], [4.427, 10.884, 6.418], [3.831, 4.62, 2.831], [6.373, 7.187, 1.173], [6.422, 4.491, 5.525]], "Ti": [[0.791, 2.021, 6.812], [8.404, 5.835, 1.014], [10.623, 7.254, 9.702], [1.791, 4.948, 10.737], [3.54, 1.349, 8.316], [4.227, 0.905, 0.604], [3.03, 6.339, 4.505], [3.952, 7.027, 1.579], [8.543, 7.879, 7.532], [8.571, 4.663, 4.116], [5.659, 9.34, 2.695], [3.087, 9.829, 9.829], [3.141, 10.93, 3.413], [10.635, 4.246, 8.323], [8.329, 3.17, 10.668], [6.008, 5.498, 3.231], [6.355, 0.283, 4.998], [7.858, 1.402, 2.72], [5.976, 6.978, 9.513], [4.226, 4.656, 8.476], [5.196, 4.802, 0.418], [1.889, 3.222, 4.176], [1.278, 8.594, 1.997], [2.043, 10.232, 6.518], [9.698, 10.55, 5.135], [1.265, 1.82, 10.668], [10.94, 0.544, 2.389]]}}, "structure_relaxed_by_dft": {"cubic_cell_side_angstrom": 10.899, "positions_angstrom": {"Cu": [[5.762, 9.338, 0.145], [9.475, 7.396, 5.002], [7.852, 3.278, 7.943], [1.817, 5.285, 2.254], [9.963, 2.199, 4.546], [7.657, 7.418, 3.139], [9.05, 1.426, 6.968], [4.287, 6.337, 6.452], [7.881, 1.146, 9.214], [5.538, 2.938, 6.942], [8.078, 9.858, 1.215], [5.939, 7.895, 7.048], [7.148, 8.837, 5.187], [9.387, 0.98, 0.415], [4.275, 8.936, 5.585], [9.072, 10.021, 9.748], [3.63, 8.043, 7.978], [6.809, 0.904, 0.48], [7.564, 2.423, 5.432], [6.745, 9.447, 8.786], [8.899, 5.24, 6.627], [8.051, 7.961, 10.325]], "Ni": [[3.036, 8.421, 3.606], [1.95, 7.79, 10.644], [6.56, 5.49, 7.47], [1.932, 4.944, 6.388], [3.037, 3.214, 1.377], [0.872, 9.44, 4.328], [1.964, 6.217, 8.47], [1.274, 8.688, 8.342], [2.004, 7.627, 6.033], [10.246, 10.223, 7.671], [4.285, 4.24, 5.16], [2.017, 3.577, 8.599], [3.529, 9.28, 1.281], [0.127, 6.594, 1.078], [10.882, 6.517, 7.13], [10.279, 1.501, 9.057], [0.003, 4.535, 3.577], [5.62, 2.82, 1.661], [5.244, 7.29, 4.261], [9.804, 8.8, 2.84], [4.232, 2.346, 3.58], [7.201, 6.466, 5.386], [5.719, 2.593, 9.643], [0.8, 7.091, 3.681], [0.525, 10.051, 10.496], [8.611, 5.751, 9.054], [3.17, 1.335, 5.511], [9.566, 2.961, 2.079], [6.301, 0.75, 7.495]], "P": [[5.382, 0.794, 2.651], [0.849, 3.11, 1.884], [9.983, 8.68, 0.598], [10.796, 4.14, 5.781], [6.718, 4.61, 9.466], [1.043, 0.762, 4.712], [1.256, 0.192, 8.613], [10.197, 4.967, 10.558], [2.011, 0.038, 1.041], [7.963, 10.227, 7.002], [7.496, 3.804, 1.97], [9.754, 6.407, 2.921], [5.475, 0.266, 9.552], [3.639, 6.642, 9.952], [10.886, 8.577, 6.349], [3.123, 3.162, 6.672], [7.97, 9.959, 3.449], [3.544, 3.101, 10.19], [4.438, 10.841, 6.626], [3.852, 4.445, 2.901], [6.271, 7.139, 1.175], [6.474, 4.427, 5.475]], "Ti": [[0.8, 1.969, 6.875], [8.359, 5.832, 0.975], [10.597, 7.266, 9.548], [1.816, 5.045, 10.599], [3.556, 1.417, 8.35], [4.166, 1.003, 0.553], [2.879, 6.142, 4.421], [3.781, 6.911, 1.686], [8.477, 7.803, 7.455], [8.555, 4.581, 4.113], [5.564, 9.143, 2.799], [3.132, 9.831, 9.78], [3.082, 10.881, 3.332], [10.594, 4.129, 8.347], [8.466, 3.213, 10.624], [5.997, 5.379, 3.091], [6.092, 0.349, 4.918], [7.798, 1.424, 2.856], [5.964, 6.971, 9.471], [4.243, 4.698, 8.439], [5.094, 4.893, 0.361], [1.887, 3.112, 4.189], [1.258, 8.701, 1.935], [2.082, 10.14, 6.484], [9.612, 10.47, 5.134], [1.251, 1.922, 10.536], [0.076, 0.676, 2.429]]}}, "run_times": ["tight r²SCAN relaxation in our DFT code, 6 runs (100 atoms): 29 to 57 s each on 16 vCPUs (AMD EPYC, Intel Xeon).", "r²SCAN relaxations in our DFT code at a strain of each sign, 27 runs (100 atoms): 56 to 171 s each on 16 vCPUs (AMD EPYC, Intel Xeon)."]}